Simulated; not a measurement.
{"formula": "MgInAlO4", "space_group": "P4_122", "property": "electric field gradients and quadrupole couplings", "method": {"name": "r²SCAN", "program": "dft", "known_error": "In our tests on 74 crystals, 83 quadrupole couplings of various elements lay typically 10% from the measured ones, and within 25% four times in five, though small ones can be far off."}, "notes": ["The gradients are for atoms at rest. Vzz is the tensor's principal value of largest size. A coupling is the size of eQVzz/h, for the isotope's tabulated quadrupole moment Q (Stone, IAEA, INDC(NDS)-0833, 2021). A site's number counts its element's sites in the structure's order.", "Spin–orbit coupling is left out, which can move the gradients at and beside In. In our tests it moved some heavy elements' by next to nothing, and Bi's in Bi₂Se₃ by over half.", "The remaining notes are on the crystal's structure and ground state.", "The gap in r²SCAN is typically 20 to 30% too narrow, by our tests."], "values": {"sites": {"Mg": {"Vzz_1e21_V_per_m2": -0.95, "asymmetry": 0.39, "isotope": "25Mg", "quadrupole_coupling_size_MHz": 4.56, "highest_NQR_line_MHz": 1.33}, "In": {"Vzz_1e21_V_per_m2": 3.19, "asymmetry": 0.78, "isotope": "115In", "quadrupole_coupling_size_MHz": 59.6, "highest_NQR_line_MHz": 9.42}, "Al": {"Vzz_1e21_V_per_m2": -0.45, "asymmetry": 0.48, "Vzz_axis": "at 56° to its shortest bond (to O)", "isotope": "27Al", "quadrupole_coupling_size_MHz": 1.58, "highest_NQR_line_MHz": 0.456}, "O1": {"Vzz_1e21_V_per_m2": 6.22, "asymmetry": 0.26, "isotope": "17O", "quadrupole_coupling_size_MHz": 3.85, "highest_NQR_line_MHz": 1.14}, "O2": {"Vzz_1e21_V_per_m2": 4.88, "asymmetry": 0.67, "isotope": "17O", "quadrupole_coupling_size_MHz": 3.02, "highest_NQR_line_MHz": 0.844}}}, "structure": {"cell": {"a": 6.01, "c": 8.382}, "sites": [["Mg", "4a", 0, 0.2541, 0], ["In", "4c", 0.2503, 0.2503, 0.375], ["Al", "4b", 0.5, 0.2535, 0], ["O", "8d", 0.039, 0.2668, 0.7528], ["O", "8d", 0.2671, 0.4764, 0.9782]], "relaxed_in": "r²SCAN", "starting_structure": "a calculated one from the Open Quantum Materials Database"}, "ground_state": {"method": "r²SCAN", "program": "dft", "energy_above_hull_meV_per_atom": 26, "magnetic_order": "none"}, "notes_on_the_results": {"notes": ["By Löwdin's projections, Al's p orbital along the axis of Vzz holds 0.45 electrons, and the two across it 0.43 each on average. These counts move charge from anions to cations, so they compare only between sites with like neighbours, and to about 0.03 electron. In our tests an imbalance of under 0.2 electron followed the gradient poorly."]}, "run_times": {"this_property": ["r²SCAN single point with electric field gradients (28 atoms, 150 k-points): 29 s on 4 vCPUs (AMD EPYC).", "r²SCAN single point (28 atoms, 150 k-points): 44 s on 4 vCPUs (AMD EPYC).", "Together these used 4.9 vCPU-minutes."]}}